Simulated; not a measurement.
{"formula": "BaAgSF", "space_group": "P4/nmm", "property": "point defect", "of": {"defect": "interstitial H"}, "method": {"name": "r²SCAN supercell at one k-point, searched from several starting structures in PBEsol, relaxed in VASP, given its energies by single points in our DFT code, corrected for its size, and set against HSE06's band edges", "program": "VASP 6.6.1 for the supercells' structures, with our DFT code for their energies, our DFT code for the band edges and the permittivity, and pydefect 0.10.1 for the correction", "known_error": "Hydrogen's levels were 0.07 eV from measured ones on average in eight semiconductors; formation energies were 0.5 eV off for Schottky and Frenkel pairs, nearly all in halides, and a like calculation of neutral oxygen vacancies was 0.8 eV off. All those tests but the oxygen vacancies' had VASP's energies for the supercells, and not our DFT code's. The cells weren't relaxed again in our DFT code, which would usually change the energies only slightly."}, "notes": ["Charges from +1 to −1 were calculated, in a supercell of 48 atoms whose images lie 9.5 Å apart. There, at one mean-value k-point, away from Γ, VASP relaxed eleven defect structures with PBEsol, and then, with r²SCAN, the best at each charge that the defect held. A relaxation stops, often at its first step in the second functional, once it is predicted to gain under 4 meV more in the first or 8 meV in the second, and that gain is counted. One that runs out of steps may have up to 50 meV left. The size correction (after Kumagai and Oba) uses a static permittivity of 12.3 to 17.7 by axis.", "H₂ is taken as no richer than at 1000 K and 1 bar, and all else is at 0 K. Steam and hydrogen's other gaseous compounds are counted only as solids at 0 K, so in a crystal that hydrogen reduces easily the true formation energy is higher.", "Only its likeliest places were calculated, so a lower one may have been missed. Only the nearest neighbours are listed, so longer bonds may be left out. HSE06 often makes so wide a gap too narrow, by a few tenths of an eV or, in the widest, by over 2 eV, so levels may lie further from one edge or both than is given, and one just inside the true gap may be missed. The edges' error also passes into the formation energies of charged states, and of those with a shallow or localised carrier.", "The remaining notes are on the crystal's structure and ground state.", "r²SCAN puts Cu's and Ag's filled d levels too high, so such a compound's gap is typically 0.6 to 1.1 eV too narrow, and can close."], "caution": "Some of these results are doubtful; see the notes after them.", "values": {"host_band_gap_eV": 2.52, "stable_charges": [1, -1], "further_charges_may_be_stable": true, "transition_levels": [{"charges": "+1/-1", "above_valence_band_eV": 1.69, "below_conduction_band_eV": 0.83}], "formation_energy_with_fermi_level_at_valence_band_top_eV": {"+1": 0.38, "-1": 3.76}, "formation_energy_with_fermi_level_in_mid_gap_eV": 1.64, "growth_for_these_energies": {"favours_the_defect": "most", "chemical_potentials_from_elements_at_0_K_eV": {"H": -0.71}, "in_equilibrium_with": ["H₂ gas at 1000 K and 1 bar"]}}, "structure": {"origin_choice": 2, "cell": {"a": 4.245, "c": 9.37}, "sites": [["Ag", "2a", 0.75, 0.25, 0], ["Ba", "2c", 0.25, 0.25, 0.3339], ["S", "2c", 0.25, 0.25, 0.8239], ["F", "2b", 0.75, 0.25, 0.5]], "relaxed_in": "r²SCAN", "starting_structure": "a calculated one from the Materials Project"}, "ground_state": {"method": "r²SCAN", "program": "our DFT code", "energy_above_hull_meV_per_atom": 0, "magnetic_order": "none"}, "notes_on_the_results": {"notes": ["Aligned by the mean electrostatic potential, HSE06's valence-band top lies 0.47 eV below r²SCAN's, and its conduction-band bottom 0.18 eV above r²SCAN's, whose gap is 1.87 eV with the supercell's settings. Unless it is said below, a deep level stays put while those edges move, so its depth changes by that edge's shift.", "The formation energies and levels are from single points in our DFT code with r²SCAN, at the same k-point, on the structures that VASP relaxed: the perfect cell's and the defect's at charges of +1, 0 and −1. The elements' energies are our DFT code's too, as the chemical potentials are. The structures, the spins, the orbitals that decide which states count and the trapped electron's binding are VASP's. So are r²SCAN's own gap and band edges above.", "The level (+1/−1) is where those two charges cross, but the charge 0 may be stable between them, since the search for a trapped electron found only one that has at most a quarter of its orbital on any one atom, and whose depth this method can't give. Such a carrier can still be a small polaron that one atom shares with its neighbours. By r²SCAN or r²SCAN+rVV10, with the self-interaction taken out, most that we examined had over two thirds of their orbital on seven atoms. The charge of −1 may not be stable at all, since the state at a charge of 0 may lie lower.", "At a charge of +1, it has 1 S at 1.36 Å. At a charge of −1, it has 2 Ag at 1.80 to 1.88 Å and 1 Ba at 2.51 Å.", "These further numbers aren't settled. A state at a charge of 0 isn't counted, since a carrier might trap itself more deeply. If it is counted, then by r²SCAN's own states, at +1, 0 and −1, the metastable (+1/0) lies 0.50 eV below the conduction-band bottom. At a charge of 0 the search for a trapped electron found one that is bound by 0.84 eV, but only 17% of it lies on its leading atom. The distortion that traps the electron costs 1.66 eV, so that its light would peak at 0.03 eV."]}, "run_times": {"this_property": ["Our DFT code, r²SCAN single point (8 atoms, 64 k-points): 4 s on 4 vCPUs (Intel Xeon 6975P-C).", "Our DFT code, HSE06 single point (8 atoms, 64 k-points): 10 s on 16 vCPUs (AMD EPYC).", "Our DFT code, r²SCAN single point with band energies (8 atoms, 147 k-points, bands at 4 k-points): 12 s on 4 vCPUs (Intel Xeon Platinum 8259CL).", "Our DFT code, r²SCAN DFPT Γ-point phonons, permittivity and Born charges with their ground state (8 atoms, 100 k-points, further k-points of its own for the field's response): 27 s on 16 vCPUs (AMD EPYC).", "pydefect, finite-size charge corrections, 17 runs: 2 to 5 s each on 4 vCPUs (AMD EPYC), summing to 45 s.", "Our DFT code, r²SCAN single point, 4 runs (1 k-point): from 59 s (48 atoms) to 1.8 min (49 atoms, spin-polarised) on 4 vCPUs (Intel Xeon), summing to 4.8 min.", "Its runs, timed or not, include those on the perfect crystal, and any on an element, but not those behind its hull of competing phases."]}}